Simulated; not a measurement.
{"molecule": "Hf(MeCp)(NMe2)2", "what": "How bis(dimethylamido)(methylcyclopentadienyl)hafnium ionises, takes up an electron and breaks into ions, in the gas", "formula": "C10H19HfN2", "ligands": {"MeCp": "methylcyclopentadienyl", "NMe2": "dimethylamido"}, "about": "Each species is calculated as one molecule in vacuum, in its lowest form found. Molecules are chosen to fill series, and some have never been made.", "series": ["The ions of Hf(NMe2)2X, in the gas", "The ions of Hf(MeCp)(NMe2)ₙ, in the gas", "Ions by the loss of X from Hf(NMe2)2X, in the gas", "Ions by the loss of MeCp from Hf(MeCp)(NMe2)ₙ, in the gas", "Ions by the loss of NMe2 from Hf(NMe2)2X, in the gas", "Ions by the loss of NMe2 from Hf(MeCp)(NMe2)ₙ, in the gas"], "method": {"program": "PySCF 2.15.1, with density fitting. Our own code converges most of its orbitals, by direct minimisation, moves the atoms, and does some of its sums in a faster order.", "structures": "Relaxed in ωB97X-D3(BJ) and def2-TZVP (def2-SVP on C and H past 12 atoms), with core potentials beyond Kr, and with diffuse s and p functions for an anion. Differences of its forces gave the harmonic vibrations. Hirshfeld's charges and spins rest on spherical, spin-restricted Hartree–Fock atoms in their ground configurations, with fractional fillings.", "search": "A neutral's shapes, conformers and spins were searched with the learned potential OrbMol-v2, and then with DFT. Each ion was relaxed in its likely spins, first in def2-SVP, from the neutral's structure, from forms that the potential proposed and, with up to 8 atoms, from stretched and bent ones. NMe2⁺ also started with a hydrogen moved on to the radical's N, O or S. An ion is given in the lowest form that any start reached, even if its bonds changed. Other isomers weren't searched for, and may lie lower.", "energies": "Differences of single points on those structures, with all electrons and scalar relativity (X2C), in x2c-TZVPPall with diffuse s, p and d functions (on H, x2c-TZVPall with a diffuse s). Each electronic state is the lowest found in ωB97X-D3(BJ), and the other methods start from it. Open shells are unrestricted, and so is a singlet where that was found to lower it. The main method is ωB97M-V, whose VV10 term is added after convergence, and B2GP-PLYP is a double hybrid. Each species has the spin that is lowest in ωB97M-V, unless all three other functionals put another lower. PBE0, and r²SCAN more so, tend to spread a hole or an extra electron too widely, which makes such ions too stable. An anion counts only if it holds its electron, in ωB97M-V and at its own structure, since the energy of one that doesn't depends on the basis.", "shared_terms": "Every method's value includes the same spin–orbit shift, from two-component X2C with Boettger's screening, in a split-valence basis, with 30% exact and 70% non-collinear Slater exchange, whose spin part is scaled where a transition metal's spin would otherwise change. In tests that scaling itself lowered a state by up to 0.14 eV (2% of an ionisation energy), and which states had it isn't recorded. The shift can also miss much of a degenerate level's lowering, which matters most in small radicals of heavy metals. Adiabatic values and thresholds are for 0 K, with the same unscaled zero-point energies. Vertical ones have none. An affinity is positive where the anion lies below the neutral.", "neutrals_whose_search_was_refined_in_PBE0-D3(BJ)_in_dft": ["Hf(MeCp)(NMe2)2", "Hf(NMe2)2", "MeCp", "NMe2"]}, "checks_against_measurements": ["On 24 measured vertical ionisation energies of transition metals' compounds (d⁰ and d¹⁰ halides and oxides, metallocenes and two carbonyls), ωB97M-V is off by a mean of 0.22 eV (2.3%), which passes the limit of 5% that was set beforehand, as do its trends. It had no case like this one, so this counts as unchecked.", "On 23 measured adiabatic ionisation energies of transition metals' compounds (small oxides, carbonyls, Cp compounds and three monofluorides), ωB97M-V is off by a mean of 0.22 eV (2.9%), which passes the limit of 5% that was set beforehand, as do its trends. It had no case like this one, so this counts as unchecked.", "On 36 measured adiabatic electron affinities of transition metals' compounds (mostly oxides and carbonyls, with only two halides), ωB97M-V is off by a mean of 0.20 eV (9.8%), which passes the limit of 12% that was set beforehand, as do its trends. It had no case like this one, so this counts as unchecked.", "On 14 measured vertical detachment energies (two thirds of them of metal halides' closed-shell anions), ωB97M-V is off by a mean of 0.13 eV (2.7%), but that is too few to judge. It gave no value for 1 more. Its mean signed error is -2.0%, and its largest is 0.22 eV. Its differences between related molecules are 17% off, and 5 of the 5 that are clearly not zero have the right sign. The other methods' mean errors are PBE0-D3(BJ) 11.1% on 14, r²SCAN-D4 15.0% on 14, B2GP-PLYP-D3(BJ) 5.4% on 14, CCSD(T) 1.2% on 14.", "On 16 measured thresholds of dissociative ionisation (of halomethanes, three hydrides and three carbonyls), ωB97M-V is off by a mean of 0.25 eV (2.1%), which passes the limit of 3% that was set beforehand, as do its trends. It had no case like this one, so this counts as unchecked.", "Vertical affinities and the other thresholds have no check of their own."], "check_of_the_search": "120 of these molecules, of up to 25 atoms, were drawn at random and calculated again from other starts, with twice the search. Of 63 main-group ones, 59 kept their ionisation energies and adiabatic affinity within 0.05 eV (about 0.5% of an ionisation energy), and in 1 a value changed by over 0.2 eV or only one search found the ion. Of 57 with a transition metal, 54 kept their ionisation energies and adiabatic affinity within 0.05 eV (about 0.5% of an ionisation energy), and in none a value changed by over 0.2 eV or only one search found the ion.", "check_in_a_second_code": "Psi4 1.11 repeated ωB97M-V's single points for 56 small molecules drawn at random, from its own first guess and with no search for the electronic state. Of 99 adiabatic ionisation energies and affinities, 88 agree within 0.02 eV (about 0.2% of an ionisation energy, or 1% of an affinity), and 9 differ by over 0.1 eV. In 8 of those Psi4's total energies are the higher, as they would be if it stopped in a higher state. The median difference is 0.3 meV. ", "doubts": ["Some of these results are doubtful; see the notes after them."], "ionisation": {"vertical_ionisation_energy": {"eV": {"ωB97M-V": 5.38, "PBE0-D3(BJ)": 5.4, "r²SCAN-D4": 5.48, "B2GP-PLYP-D3(BJ)": 5.32}, "agreement": "They agree on its sign, and span 0.16 eV (3% of ωB97M-V's).", "of_which_eV": {"spin–orbit": 0.0}}, "adiabatic_ionisation_energy": {"eV": {"ωB97M-V": 5.16, "PBE0-D3(BJ)": 5.15, "r²SCAN-D4": 5.2, "B2GP-PLYP-D3(BJ)": 5.1}, "agreement": "They agree on its sign, and span 0.10 eV (2% of ωB97M-V's).", "of_which_eV": {"zero-point": 0.07, "spin–orbit": -0.02}}, "the_ion's_relaxation_from_the_neutral's_structure_in_ωB97M-V_eV": -0.27, "the_orbital_that_is_emptied_in_ωB97M-V": {"percent_on": {"Hf 5d": 65, "Hf 6s": 23, "C 2p": 6}, "rms_radius_Å": 1.8, "without_that_electron_it_is_a": "singlet"}}, "attachment": {"adiabatic_electron_affinity": {"eV": {"ωB97M-V": 0.01, "PBE0-D3(BJ)": 0.03, "r²SCAN-D4": 0.06, "B2GP-PLYP-D3(BJ)": 0.14}, "agreement": "They leave its sign open, as one is within 0.05 eV of zero, and span 0.13 eV.", "of_which_eV": {"zero-point": 0.11, "spin–orbit": 0.01}}, "anion's_vertical_detachment_energy": {"eV": {"ωB97M-V": 0.09, "PBE0-D3(BJ)": 0.1, "r²SCAN-D4": 0.11, "B2GP-PLYP-D3(BJ)": 0.22}, "agreement": "They agree on its sign, and span 0.13 eV (144% of ωB97M-V's).", "of_which_eV": {"spin–orbit": 0.01}}, "the_extra_electron's_orbital_in_the_relaxed_anion_in_ωB97M-V": {"percent_on": {"Hf 5d": 55, "Hf 6s": 22, "C 2p": 14, "beyond the free atoms' filled and partly filled shells": 5}, "rms_radius_Å": 2.4, "without_that_electron_it_is_a": "doublet"}, "notes": ["At the neutral's structure, Hf(MeCp)(NMe2)2⁻ isn't bound in these calculations, so no vertical affinity is given."]}, "breaking": {"a_threshold_is": "The least energy that an electron has to bring, for two parts at rest in their lowest forms. An ion can appear later than that, since no barrier or rate of breaking is calculated, and attachment happens only at the molecule's resonances, which aren't calculated either. A negative threshold means that the step gives out energy. To break a bond into neutrals or an ion pair, an electron usually has to excite the molecule first, which can take several eV more than the energy given. Only the breaks that are listed were calculated, and another, such as one within a ligand or the loss of H2 or HX, may need less.", "breaks": [{"parts": [{"species": "Hf(NMe2)2", "name": "bis(dimethylamido)hafnium", "spins": {"Hf(NMe2)2": "singlet", "Hf(NMe2)2⁺": "doublet", "Hf(NMe2)2⁻": "doublet"}, "in_ωB97M-V_eV": {"adiabatic ionisation energy": 5.87, "adiabatic electron affinity": -0.09}}, {"species": "MeCp", "name": "methylcyclopentadienyl radical", "spins": {"MeCp": "doublet", "MeCp⁺": "triplet", "MeCp⁻": "singlet"}, "in_ωB97M-V_eV": {"adiabatic ionisation energy": 8.0, "adiabatic electron affinity": 1.6}}], "thresholds": [{"bond dissociation energy at 0 K": "Hf(MeCp)(NMe2)2 → Hf(NMe2)2 + MeCp", "eV": {"ωB97M-V": 4.12, "PBE0-D3(BJ)": 4.18, "r²SCAN-D4": 4.3, "B2GP-PLYP-D3(BJ)": 4.27}, "agreement": "They agree on its sign, and span 0.18 eV (4% of ωB97M-V's).", "of_which_eV": {"zero-point": -0.13, "spin–orbit": 0.04}}, {"dissociative ionisation": "e⁻ + Hf(MeCp)(NMe2)2 → Hf(NMe2)2⁺ + MeCp + 2 e⁻", "eV": {"ωB97M-V": 10.0, "PBE0-D3(BJ)": 9.79, "r²SCAN-D4": 9.75, "B2GP-PLYP-D3(BJ)": 9.99}, "agreement": "They agree on its sign, and span 0.25 eV (2% of ωB97M-V's).", "of_which_eV": {"zero-point": -0.11, "spin–orbit": 0.02}, "dissociation_energy_of_Hf(MeCp)(NMe2)2⁺_into_these_in_ωB97M-V_eV": 4.84}, {"dissociative ionisation": "e⁻ + Hf(MeCp)(NMe2)2 → Hf(NMe2)2 + MeCp⁺ + 2 e⁻", "eV": {"ωB97M-V": 12.12, "PBE0-D3(BJ)": 12.08, "r²SCAN-D4": 12.15, "B2GP-PLYP-D3(BJ)": 12.15}, "agreement": "They agree on its sign, and span 0.07 eV (1% of ωB97M-V's).", "of_which_eV": {"zero-point": -0.1, "spin–orbit": 0.04}, "dissociation_energy_of_Hf(MeCp)(NMe2)2⁺_into_these_in_ωB97M-V_eV": 6.97}, {"dissociative attachment": "e⁻ + Hf(MeCp)(NMe2)2 → Hf(NMe2)2⁻ + MeCp", "eV": {"ωB97M-V": 4.21, "PBE0-D3(BJ)": 4.09, "r²SCAN-D4": 4.06, "B2GP-PLYP-D3(BJ)": 4.33}, "agreement": "They agree on its sign, and span 0.27 eV (6% of ωB97M-V's).", "of_which_eV": {"zero-point": -0.18, "spin–orbit": -0.02}, "dissociation_energy_of_Hf(MeCp)(NMe2)2⁻_into_these_in_ωB97M-V_eV": 4.22}, {"dissociative attachment": "e⁻ + Hf(MeCp)(NMe2)2 → Hf(NMe2)2 + MeCp⁻", "eV": {"ωB97M-V": 2.52, "PBE0-D3(BJ)": 2.63, "r²SCAN-D4": 2.8, "B2GP-PLYP-D3(BJ)": 2.62}, "agreement": "They agree on its sign, and span 0.28 eV (11% of ωB97M-V's).", "of_which_eV": {"zero-point": -0.15, "spin–orbit": 0.04}, "dissociation_energy_of_Hf(MeCp)(NMe2)2⁻_into_these_in_ωB97M-V_eV": 2.53}, {"ion pair": "e⁻ + Hf(MeCp)(NMe2)2 → Hf(NMe2)2⁺ + MeCp⁻ + e⁻", "eV": {"ωB97M-V": 8.39, "PBE0-D3(BJ)": 8.24, "r²SCAN-D4": 8.24, "B2GP-PLYP-D3(BJ)": 8.34}, "agreement": "They agree on its sign, and span 0.15 eV (2% of ωB97M-V's).", "of_which_eV": {"zero-point": -0.13, "spin–orbit": 0.02}}]}, {"parts": [{"species": "Hf(MeCp)(NMe2)", "name": "(dimethylamido)(methylcyclopentadienyl)hafnium", "spins": {"Hf(MeCp)(NMe2)": "singlet", "Hf(MeCp)(NMe2)⁺": "doublet", "Hf(MeCp)(NMe2)⁻": "doublet"}, "in_ωB97M-V_eV": {"adiabatic ionisation energy, to Hf(MeCp)(NMe2)⁺ (rearranged)": 5.46, "adiabatic electron affinity": 0.26}, "notes": ["Hf(MeCp)(NMe2)⁺ has 1 new Hf–C contact at a bonding distance (2.58 Å) and 1 new Hf–H contact at a bonding distance (2.30 Å).", "In the search's def2-SVP, the lowest form with the neutral's bonds is a doublet 0.2 eV higher, which may not be a minimum."]}, {"species": "NMe2", "name": "dimethylaminyl radical", "spins": {"NMe2": "doublet", "NMe2⁺": "singlet", "NMe2⁻": "singlet"}, "in_ωB97M-V_eV": {"adiabatic ionisation energy, to NMe2⁺ (rearranged)": 5.76, "adiabatic electron affinity": 0.47}, "notes": ["NMe2⁺ has 1 stretched or broken C–H bond (1.97 Å) and 1 new N–H contact at a bonding distance (1.02 Å).", "In the search's def2-SVP, the lowest form with the neutral's bonds is a triplet 3.2 eV higher, which may not be a minimum."]}], "thresholds": [{"bond dissociation energy at 0 K": "Hf(MeCp)(NMe2)2 → Hf(MeCp)(NMe2) + NMe2", "eV": {"ωB97M-V": 3.88, "PBE0-D3(BJ)": 3.89, "r²SCAN-D4": 3.9, "B2GP-PLYP-D3(BJ)": 4.08}, "agreement": "They agree on its sign, and span 0.20 eV (5% of ωB97M-V's).", "of_which_eV": {"zero-point": -0.12, "spin–orbit": -0.03}}, {"dissociative ionisation": "e⁻ + Hf(MeCp)(NMe2)2 → Hf(MeCp)(NMe2)⁺ (rearranged) + NMe2 + 2 e⁻", "eV": {"ωB97M-V": 9.34, "PBE0-D3(BJ)": 9.15, "r²SCAN-D4": 9.16, "B2GP-PLYP-D3(BJ)": 9.36}, "agreement": "They agree on its sign, and span 0.21 eV (2% of ωB97M-V's).", "of_which_eV": {"zero-point": -0.08, "spin–orbit": 0.01}, "dissociation_energy_of_Hf(MeCp)(NMe2)2⁺_into_these_in_ωB97M-V_eV": 4.18}, {"dissociative ionisation": "e⁻ + Hf(MeCp)(NMe2)2 → Hf(MeCp)(NMe2) + NMe2⁺ (rearranged) + 2 e⁻", "eV": {"ωB97M-V": 9.64, "PBE0-D3(BJ)": 9.78, "r²SCAN-D4": 9.89, "B2GP-PLYP-D3(BJ)": 9.81}, "agreement": "They agree on its sign, and span 0.25 eV (3% of ωB97M-V's).", "of_which_eV": {"zero-point": 0.03, "spin–orbit": -0.03}, "dissociation_energy_of_Hf(MeCp)(NMe2)2⁺_into_these_in_ωB97M-V_eV": 4.48}, {"dissociative attachment": "e⁻ + Hf(MeCp)(NMe2)2 → Hf(MeCp)(NMe2)⁻ + NMe2", "eV": {"ωB97M-V": 3.62, "PBE0-D3(BJ)": 3.57, "r²SCAN-D4": 3.54, "B2GP-PLYP-D3(BJ)": 3.75}, "agreement": "They agree on its sign, and span 0.21 eV (6% of ωB97M-V's).", "of_which_eV": {"zero-point": -0.2, "spin–orbit": -0.01}, "dissociation_energy_of_Hf(MeCp)(NMe2)2⁻_into_these_in_ωB97M-V_eV": 3.63}, {"dissociative attachment": "e⁻ + Hf(MeCp)(NMe2)2 → Hf(MeCp)(NMe2) + NMe2⁻", "eV": {"ωB97M-V": 3.41, "PBE0-D3(BJ)": 3.5, "r²SCAN-D4": 3.5, "B2GP-PLYP-D3(BJ)": 3.62}, "agreement": "They agree on its sign, and span 0.21 eV (6% of ωB97M-V's).", "of_which_eV": {"zero-point": -0.2, "spin–orbit": -0.03}, "dissociation_energy_of_Hf(MeCp)(NMe2)2⁻_into_these_in_ωB97M-V_eV": 3.42}, {"ion pair": "e⁻ + Hf(MeCp)(NMe2)2 → Hf(MeCp)(NMe2)⁺ (rearranged) + NMe2⁻ + e⁻", "eV": {"ωB97M-V": 8.87, "PBE0-D3(BJ)": 8.75, "r²SCAN-D4": 8.75, "B2GP-PLYP-D3(BJ)": 8.9}, "agreement": "They agree on its sign, and span 0.15 eV (2% of ωB97M-V's).", "of_which_eV": {"zero-point": -0.15, "spin–orbit": 0.01}}]}], "notes": ["In ωB97M-V the lowest dissociative ionisation here is e⁻ + Hf(MeCp)(NMe2)2 → Hf(MeCp)(NMe2)⁺ (rearranged) + NMe2 + 2 e⁻, at 9.34 eV. It's the lowest in the other methods too.", "Of the thresholds given, the lowest whose ion keeps its own bonds is e⁻ + Hf(MeCp)(NMe2)2 → Hf(NMe2)2⁺ + MeCp + 2 e⁻, at 10.00 eV.", "In ωB97M-V the lowest dissociative attachment here is e⁻ + Hf(MeCp)(NMe2)2 → Hf(NMe2)2 + MeCp⁻, at 2.52 eV. It's the lowest in the other methods too."]}, "structures": [{"species": "Hf(MeCp)(NMe2)2", "spin": "doublet", "⟨S²⟩_in_ωB97M-V": 0.75, "in_ωB97X-D3(BJ)": {"parts": [{"part": "Hf", "count": 1, "Hirshfeld_charge_e": 0.47, "Hirshfeld_spin": 0.81}, {"part": "MeCp", "count": 1, "distances_Å": {"Hf–C": [2.459, 2.469, 2.481, 2.546, 2.55]}, "Hirshfeld_charge_e": -0.09, "Hirshfeld_spin": 0.14}, {"part": "NMe2", "count": 1, "distances_Å": {"Hf–N": 2.06}, "Hirshfeld_charge_e": -0.2, "Hirshfeld_spin": 0.02}, {"part": "NMe2", "count": 1, "distances_Å": {"Hf–N": 2.049}, "Hirshfeld_charge_e": -0.18, "Hirshfeld_spin": 0.03}], "angles_degrees": {"MeCp–Hf–N": [117, 129], "N–Hf–N": [113]}, "zero_point_energy_eV": 7.509, "atoms_Å": "Hf 0.000 0.000 0.000; C -0.935 -2.171 -0.716; C 0.399 -2.203 -1.222; C 0.787 -2.230 -2.675; C 1.275 -2.201 -0.114; C 0.505 -2.174 1.084; C -0.863 -2.190 0.709; H -1.841 -2.215 -1.320; H 1.804 -1.840 -2.824; H 0.760 -3.260 -3.066; H 0.099 -1.621 -3.280; H 2.364 -2.197 -0.167; H 0.897 -2.194 2.100; H -1.711 -2.179 1.395; C -2.502 0.978 1.630; N -1.140 1.223 1.204; C -0.604 2.446 1.770; H -2.895 0.055 1.174; H -3.181 1.802 1.332; H -2.580 0.871 2.731; H -0.622 2.428 2.878; H 0.447 2.591 1.466; H -1.173 3.340 1.444; C 2.759 0.728 -1.581; N 1.446 1.005 -1.047; C 1.010 2.357 -1.367; H 3.519 1.430 -1.183; H 3.080 -0.290 -1.316; H 2.782 0.816 -2.686; H 1.669 3.128 -0.918; H -0.014 2.542 -0.991; H 0.983 2.532 -2.460"}}, {"species": "Hf(MeCp)(NMe2)2⁺", "spin": "singlet", "spins_relaxed": ["singlet", "triplet"], "starts_relaxed": {"by the learned potential": 60, "by DFT": 6}, "in_ωB97X-D3(BJ)": {"parts": [{"part": "Hf", "count": 1, "Hirshfeld_charge_e": 0.81}, {"part": "MeCp", "count": 1, "distances_Å": {"Hf–C": [2.438, 2.455, 2.46, 2.468, 2.492]}, "Hirshfeld_charge_e": 0.19}, {"part": "NMe2", "count": 1, "distances_Å": {"Hf–N": 2.015}, "Hirshfeld_charge_e": -0.04}, {"part": "NMe2", "count": 1, "distances_Å": {"Hf–N": 1.98}, "Hirshfeld_charge_e": 0.04}], "angles_degrees": {"MeCp–Hf–N": [112, 123], "N–Hf–N": [111]}, "zero_point_energy_eV": 7.581, "atoms_Å": "Hf 0.000 0.000 0.000; C -1.105 -2.095 -0.578; C -2.131 -1.097 -0.550; C -3.320 -1.079 0.369; C -1.850 -0.189 -1.602; C -0.676 -0.632 -2.288; C -0.240 -1.830 -1.675; H -1.041 -2.947 0.100; H -4.082 -1.782 -0.005; H -3.779 -0.083 0.415; H -3.050 -1.390 1.389; H -2.453 0.683 -1.865; H -0.229 -0.159 -3.165; H 0.628 -2.422 -1.965; C -0.379 1.132 2.858; N -0.797 1.141 1.457; C -1.950 2.015 1.261; H 0.451 0.429 3.021; H -0.056 2.137 3.184; H -1.213 0.818 3.510; H -1.701 3.056 1.531; H -2.804 1.700 1.887; H -2.277 2.017 0.210; C 2.138 -2.350 0.798; N 1.547 -1.031 0.682; C 2.415 0.047 1.156; H 1.445 -3.109 0.414; H 3.081 -2.416 0.226; H 2.362 -2.590 1.851; H 3.377 0.065 0.616; H 1.942 1.049 0.989; H 2.612 0.000 2.241"}}, {"species": "Hf(MeCp)(NMe2)2⁻", "spin": "singlet", "spins_relaxed": ["singlet", "triplet"], "electronic_energies_of_other_low_spins_over_this_one_eV": {"triplet": {"ωB97M-V": 0.4, "PBE0-D3(BJ)": 0.27, "r²SCAN-D4": 0.25, "B2GP-PLYP-D3(BJ)": 0.52}}, "starts_relaxed": {"by the learned potential": 60, "by DFT": 4}, "in_ωB97X-D3(BJ)": {"parts": [{"part": "Hf", "count": 1, "Hirshfeld_charge_e": 0.29}, {"part": "MeCp", "count": 1, "distances_Å": {"Hf–C": [2.375, 2.411, 2.442, 2.598, 2.599]}, "Hirshfeld_charge_e": -0.55}, {"part": "NMe2", "count": 2, "distances_Å": {"Hf–N": 2.098}, "Hirshfeld_charge_e": -0.38}], "angles_degrees": {"MeCp–Hf–N": [115, 132], "N–Hf–N": [113]}, "zero_point_energy_eV": 7.403, "atoms_Å": "Hf 0.000 0.000 0.000; C -1.072 -2.064 -0.633; C 0.206 -2.261 -1.263; C 0.428 -2.279 -2.749; C 1.196 -2.292 -0.271; C 0.595 -2.138 1.017; C -0.823 -2.081 0.795; H -2.033 -2.185 -1.132; H 1.482 -2.487 -2.995; H -0.194 -3.049 -3.236; H 0.158 -1.301 -3.187; H 2.270 -2.345 -0.457; H 1.107 -2.235 1.973; H -1.580 -1.971 1.575; C -2.369 1.166 1.594; N -0.972 1.340 1.289; C -0.398 2.475 1.960; H -2.784 0.316 1.024; H -2.980 2.057 1.324; H -2.548 0.970 2.677; H -0.466 2.397 3.068; H 0.673 2.568 1.711; H -0.896 3.433 1.676; C 2.485 0.543 -2.065; N 1.338 0.950 -1.303; C 1.086 2.366 -1.458; H 3.404 1.104 -1.774; H 2.696 -0.526 -1.916; H 2.347 0.709 -3.159; H 1.935 2.990 -1.093; H 0.187 2.670 -0.895; H 0.906 2.649 -2.519"}}], "notes_on_the_results": {"doubts": ["The methods disagree on the spin of MeCp⁺: the singlet is lower in ωB97M-V, by up to 0.04 eV. The relaxed MeCp⁺ is taken as the triplet in every method.", "The methods disagree on the spin of Hf(MeCp)(NMe2): the triplet is lower in r²SCAN-D4, by up to 0.02 eV. The relaxed Hf(MeCp)(NMe2) is taken as the singlet in every method.", "In ωB97M-V, Hf(MeCp)(NMe2) is a mixture of spins (⟨S²⟩ is 0.32, against 0.00 for a pure singlet), and no energy is corrected for that.", "In the reference determinant of B2GP-PLYP-D3(BJ), Hf(MeCp)(NMe2)⁻ is a mixture of spins (⟨S²⟩ is 0.96, against 0.75 for a pure doublet), which makes B2GP-PLYP-D3(BJ) less sure.", "Hf(MeCp)(NMe2)2⁻ holds its electron so weakly that more diffuse functions might bind it markedly more."]}, "run_times": ["ωB97X-D3(BJ) relaxations of a neutral species, with its vibrations, and its single points in four functionals and with spin–orbit coupling, and its ions at that structure, its Hartree–Fock orbitals and its dipole in small fields, in PySCF, 2 runs (23 to 32 atoms): 4,192 to 4,878 s each on 16 vCPUs (AMD EPYC).", "search over the ions' shapes, conformers and spins, with the learned potential OrbMol-v2, 5 runs (9 to 32 atoms): 78 to 551 s each on 4 vCPUs (AMD EPYC).", "ωB97X-D3(BJ) relaxations of a cation, with its vibrations, and its single points in four functionals and with spin–orbit coupling, in PySCF, 2 runs (23 to 32 atoms): 2,297 to 3,191 s each on 16 vCPUs (AMD EPYC).", "ωB97X-D3(BJ) relaxations of an anion, with its vibrations, and its single points in four functionals and with spin–orbit coupling, in PySCF, 2 runs (23 to 32 atoms): 3,482 to 4,766 s each on 16 vCPUs (AMD EPYC).", "ωB97X-D3(BJ) relaxations of a neutral species, with its vibrations, and its single points in four functionals and with spin–orbit coupling, and its ions at that structure, its Hartree–Fock orbitals and its dipole in small fields, in PySCF (19 atoms): 1,070 s on 8 vCPUs (Intel Xeon).", "ωB97X-D3(BJ) relaxations of a cation, with its vibrations, and its single points in four functionals and with spin–orbit coupling, in PySCF (19 atoms): 1,799 s on 8 vCPUs (AMD EPYC).", "ωB97X-D3(BJ) relaxations of an anion, with its vibrations, and its single points in four functionals and with spin–orbit coupling, in PySCF (19 atoms): 2,357 s on 8 vCPUs (AMD EPYC).", "ωB97X-D3(BJ) relaxations of a neutral species, with its vibrations, and its single points in four functionals and with spin–orbit coupling, and its ions at that structure, its Hartree–Fock orbitals and its dipole in small fields, in PySCF, 2 runs (9 to 13 atoms): 333 to 669 s each on 4 vCPUs (AMD EPYC).", "ωB97X-D3(BJ) relaxations of a cation, with its vibrations, and its single points in four functionals and with spin–orbit coupling, in PySCF, 2 runs (9 to 13 atoms): 185 to 481 s each on 4 vCPUs (AMD EPYC, Intel Xeon).", "ωB97X-D3(BJ) relaxations of an anion, with its vibrations, and its single points in four functionals and with spin–orbit coupling, in PySCF, 2 runs (9 to 13 atoms): 236 to 534 s each on 4 vCPUs (AMD EPYC).", "search over shapes, conformers and spins, with the learned potential OrbMol-v2 (23 atoms): 140 s on 4 vCPUs (AMD EPYC)."]}